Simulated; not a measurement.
{"formula": "NaCuSe", "space_group": "P4/nmm", "property": "elastic stiffness", "method": {"name": "r²SCAN, from the stresses under strains of about 1% with the atoms relaxed, at 0 K", "program": "dft", "known_error": "In our tests of r²SCAN on semiconductors and insulators without moments, the bulk modulus was typically 6% from the measured one (167 crystals), and the shear modulus 4%, mostly too high (57)."}, "notes": ["The constants are the independent ones, in Voigt's notation, with x along a and y in the plane of a and b.", "The first three moduli are a polycrystal's, as Hill's means of Reuss's and Voigt's bounds, and they give the sound speeds and the Debye temperature. The hydrostatic bulk modulus is a single crystal's, in the limit of zero pressure. The minimum conductivity is Cahill's estimate of what vibrations alone would carry in the same solid fully disordered, at high temperature, and isn't the crystal's.", "An elastically stable crystal can still have unstable vibrations.", "The remaining notes are on the crystal's structure and ground state.", "A real form can lie above another if it is made at high pressure or temperature. DFT can also misrank two forms, as r²SCAN puts rutile above anatase, and hcp Co above bcc.", "r²SCAN puts Cu's and Ag's filled d levels too high, so such a compound's gap is typically 0.6 to 1.1 eV too narrow, and can close."], "caution": "The crystal's structure or ground state is in some doubt; see the notes after the results.", "values": {"bulk_modulus_GPa": 46.1, "shear_modulus_GPa": 23.3, "young_modulus_GPa": 59.8, "poisson_ratio": 0.28, "elastically_stable": true, "elastic_constants_GPa": {"C11": 94.9, "C12": 15.2, "C13": 30.8, "C33": 71.7, "C44": 23.0, "C66": 14.7}, "density_g_per_cm3": 4.9, "hydrostatic_bulk_modulus_GPa": 46.0, "bulk_modulus_bounds_GPa": [46.0, 46.1], "shear_modulus_bounds_GPa": [22.1, 24.5], "universal_anisotropy_index": 0.53, "bulk_over_shear_modulus": 1.98, "young_moduli_along_x_y_z_GPa": [81.6, 81.6, 54.5], "linear_compressibilities_along_x_y_z_per_TPa": [6.82, 6.82, 8.09], "longitudinal_sound_speed_km_per_s": 3.97, "transverse_sound_speed_km_per_s": 2.18, "mean_sound_speed_km_per_s": 2.43, "debye_temperature_K": 273, "minimum_lattice_thermal_conductivity_W_per_m_K": 0.66}, "structure": {"origin_choice": 2, "cell": {"a": 4.053, "c": 6.826}, "sites": [["Na", "2c", 0.25, 0.25, 0.338], ["Cu", "2a", 0.75, 0.25, 0], ["Se", "2c", 0.25, 0.25, 0.7772]], "relaxed_in": "r²SCAN", "starting_structure": "a measured one from the Crystallography Open Database"}, "ground_state": {"method": "r²SCAN", "program": "dft", "energy_above_hull_meV_per_atom": 41, "magnetic_order": "none"}, "notes_on_the_results": {"notes": ["The remaining notes are on the crystal's structure and ground state.", "Another structure of this formula, one built by analogy with a form of KCuSe, in space group P6_3/mmc, lies 16 meV per atom below the crystal."]}, "run_times": {"this_property": ["r²SCAN relaxation in a fixed cell for the elastic constants, 4 runs (6 atoms, 432 k-points): from 9 s (3 steps) to 15 s (5 steps) on 16 vCPUs (AMD EPYC), summing to 51 s."]}}